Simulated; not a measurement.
{"formula": "CrRh6Ga", "space_group": "P4/mmm", "property": "magnetic moments under pressure", "method": {"name": "r²SCAN, from cells of slightly less and more volume with the shape and atoms relaxed, at 0 K", "program": "dft", "known_error": "In our tests of r²SCAN on three strongly magnetic metals, the net moment's fall with pressure was within 12% of the measured one in two of them, but three times too small in YFe₂, and in 29 crystals whose d ln m/d ln V was 1 or more, another meta-GGA found no magnetic order in half, and typically differed by a factor of two in the rest."}, "notes": ["The remaining notes are on the crystal's structure and ground state.", "r²SCAN puts the magnetic metals Cr, Fe and Co too low in energy beside many of their compounds, so one that has been made can seem unstable, most of all where that element is among its competing phases.", "r²SCAN can give a metal moments that are too large, or that the real one lacks, and can choose the wrong order."], "structure": {"cell": {"a": 3.789, "c": 7.581}, "sites": [["Cr", "1a", 0, 0, 0], ["Rh", "1c", 0.5, 0.5, 0], ["Rh", "1d", 0.5, 0.5, 0.5], ["Rh", "4i", 0, 0.5, 0.2444], ["Ga", "1b", 0, 0, 0.5]], "relaxed_in": "r²SCAN", "starting_structure": "a calculated one from the Alexandria database"}, "values": {"log_moment_slope_with_log_volume": 2.8, "hydrostatic_bulk_modulus_GPa": 238}, "ground_state": {"method": "r²SCAN", "program": "dft", "energy_above_hull_meV_per_atom": 24, "magnetic_order": "antiferromagnetic"}, "notes_on_the_results": {"notes": ["With 2% less and more volume (steps of 0.02 in ln V), and the shape and atoms relaxed, in the same magnetic order, the pressure changes by +5.00 and −4.50 GPa, which is a bulk modulus of 238 GPa. Each 1% of volume changes a by 0.33% and c by 0.34%.", "The integral of the spin density's size, which is 0.44 μB per atom, changes by −5.58% when squeezed and by +5.62% when stretched, so d ln m/d ln V is 2.80."]}, "run_times": {"this_property": ["r²SCAN relaxation in a fixed cell, 5 runs (16 atoms, 392 k-points, spin-polarised): from 24 s (1 step) to 44 s (3 steps) on 16 vCPUs (AMD EPYC), summing to 2.8 min."]}}